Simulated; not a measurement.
{"formula": "LuNiGe", "space_group": "Pnma", "property": "Bader charges", "method": {"name": "r²SCAN, with Bader's analysis of the density", "program": "our DFT code", "known_error": "In our tests on over 100 crystals, our DFT code's and VASP's mean charges of an element differed by 0.01 e in the median, and by about 0.3 e at most, in perchlorates, where our DFT code's match a calculation with all the electrons."}, "notes": ["A Bader charge is not an oxidation state: in a salt it's usually smaller, and in an alloy it also counts how the atoms share the space.", "Our own script averages the atoms' charges, and gives any maximum of the density on a bond between two like atoms of a non-metal or metalloid to those atoms.", "Electrons between the atoms, as in an electride, count as an atom's unless the density has a maximum there."], "caution": "The crystal's structure or ground state is in some doubt; see the notes after the results.", "values": {"mean_charges_e": {"Lu": 1.62, "Ni": -0.7, "Ge": -0.92}, "mean_basin_volumes_Å3": {"Lu": 14.2, "Ni": 15.7, "Ge": 19.9}}, "structure": {"cell": {"a": 6.711, "b": 4.143, "c": 7.164}, "sites": [["Lu", "4c", 0.0065, 0.25, 0.2066], ["Ni", "4c", 0.3093, 0.25, 0.9197], ["Ge", "4c", 0.1998, 0.25, 0.5903]], "relaxed_in": "r²SCAN", "starting_structure": "a calculated one from the Materials Project"}, "ground_state": {"method": "r²SCAN", "program": "our DFT code", "energy_above_hull_meV_per_atom": 0, "magnetic_order": "none"}, "notes_on_the_results": {"notes": ["The remaining notes are on the crystal's structure and ground state.", "Learned potentials relaxed some other structures of this formula and put them higher, and DFT didn't calculate them, so one may still be lower."]}, "run_times": {"this_property": ["Our DFT code, r²SCAN single point with Bader charges (12 atoms, 450 k-points): 24 s on 16 vCPUs (AMD EPYC)."]}}